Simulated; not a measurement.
{"material": "Ni₃In with Zn on 2 of 18 Ni sites and Sn on 1 of 6 In sites", "family": "alloyed compounds of solder joints and wire bonds", "design": {"compound": "Ni3In", "pad_additive": "Zn", "pad_percent": 10, "solder_additive": "Sn", "solder_percent": 20}, "formula": "Ni16Zn2In5Sn", "started_from": "a structure of the plain compound from a list of calculated crystals, which a learned potential may have relaxed", "space_group_of_that_start": "P6_3/mmc", "method": "r²SCAN, at 0 K, with the cell and atoms relaxed and without spin–orbit coupling", "check_against_measurements": {"summary": "For plain compounds the change of volume passed its check against diffraction, where differences between two missed by 1.6 percentage points (root mean square, 106 crystals), or 2.1 for those of Fe and Co (19). So did an additive's effect on it in alloys without Fe or Co, missing by 0.8 in 10 series. The heat was compared with calorimetry on 52 crystals, and on 11 additions, whose effects it missed by 3.7 kJ for each mole of atoms, against a bar of 2.5, and the energy above rivals is unchecked.", "properties": {"change of volume": {"bar": "missed, with an error in an additive's effect of 1.01 percentage points in alloys with Fe or Co, the only ones that missed, against a bar of 1 and 1.7 for predicting no change", "least_change_taken_as_resolved": "2.2 percentage points"}, "heat of reaction": {"bar": "missed, with an error in a change of 11 kJ for each mole of atoms, against a bar of 8 and 27 for predicting no change", "least_change_taken_as_resolved": "11.1 kJ/mol of atoms"}}}, "warnings": "The compound is in the lowest of the ordered structures that were tried, which isn't always the one that is known, and it may form only when hot or under pressure. Most measured compounds of Cu, Ni, Fe and Co give out more heat than is calculated, so a positive heat needn't mean that one doesn't form. The rivals are the elements and a list of binary compounds, calculated in the same way, with no solid solutions or ternary compounds. Phonons aren't tested.", "volume_change_on_forming_from_the_solid_elements_percent": -13.41, "heat_of_formation_kJ_per_mole_of_atoms": -10.19, "energy_above_its_rivals_kJ_per_mole_of_atoms": 5.51, "rivals_lowest_mixture_by_shares_of_the_atoms": {"Ni": 0.313, "Ni3Sn2": 0.104, "NiIn": 0.417, "NiZn": 0.167}, "largest_move_of_an_atom_on_relaxing_angstrom": 0.11, "largest_strain_of_the_cells_shape_percent": 1.7, "passes_the_test_of_stability": true, "test_of_stability": "On relaxing, no atom moves by over 0.6 Å and the cell's shape strains by at most 12%. The crystal also lies at most 5 kJ for each mole of atoms above its rivals, or, if the compound without additives already lies above its own rivals, at most 5 kJ more than that.", "volume_cubic_angstrom_per_atom": 12.846, "density_g_per_cm3": 9.494, "structure_before_relaxing": {"cell_angstrom": [[4.9788, -4.6047, 0.0], [4.9788, 4.6047, 0.0], [-0.7201, 0.0, 6.7433]], "symbols": ["In", "In", "Ni", "Ni", "Ni", "Ni", "Ni", "Ni", "In", "In", "Ni", "Ni", "Zn", "Ni", "Ni", "Ni", "In", "Sn", "Ni", "Ni", "Ni", "Ni", "Ni", "Zn"], "fractional_positions": [[0.25, 0.08333, 0.83333], [0.08333, 0.58333, 0.66667], [0.09323, 0.41667, 0.0099], [0.91667, 0.2401, 0.65677], [0.7401, 0.59323, 0.83333], [0.2401, 0.25, 0.4901], [0.41667, 0.42656, 0.84323], [0.59323, 0.07344, 0.66667], [0.58333, 0.41667, 0.5], [0.41667, 0.91667, 0.33333], [0.42656, 0.75, 0.67656], [0.25, 0.57344, 0.32344], [0.07344, 0.92656, 0.5], [0.57344, 0.58333, 0.15677], [0.75, 0.7599, 0.5099], [0.92656, 0.40677, 0.33333], [0.91667, 0.75, 0.16667], [0.75, 0.25, 0.0], [0.7599, 0.08333, 0.34323], [0.58333, 0.90677, 0.9901], [0.40677, 0.2599, 0.16667], [0.90677, 0.91667, 0.82344], [0.08333, 0.09323, 0.17656], [0.2599, 0.7401, 0.0]]}, "structure_after_relaxing": {"cell_angstrom": [[5.0205, -4.5205, 0.019], [5.0205, 4.5205, 0.019], [-0.7003, 0.0, 6.7895]], "symbols": ["In", "In", "Ni", "Ni", "Ni", "Ni", "Ni", "Ni", "In", "In", "Ni", "Ni", "Zn", "Ni", "Ni", "Ni", "In", "Sn", "Ni", "Ni", "Ni", "Ni", "Ni", "Zn"], "fractional_positions": [[0.25252, 0.09872, 0.83492], [0.08221, 0.56742, 0.66305], [0.08799, 0.41981, 0.0131], [0.90977, 0.24285, 0.66048], [0.73592, 0.59395, 0.83313], [0.24328, 0.24494, 0.48461], [0.42312, 0.42418, 0.842], [0.59881, 0.07277, 0.66844], [0.57831, 0.42169, 0.5], [0.43258, 0.91779, 0.33695], [0.41682, 0.75596, 0.6752], [0.24404, 0.58318, 0.3248], [0.06502, 0.93498, 0.5], [0.57582, 0.57688, 0.158], [0.75506, 0.75672, 0.51539], [0.92723, 0.40119, 0.33156], [0.90128, 0.74748, 0.16508], [0.75373, 0.24627, 0.0], [0.75715, 0.09023, 0.33952], [0.58019, 0.91201, 0.9869], [0.40605, 0.26408, 0.16687], [0.91779, 0.91149, 0.82782], [0.08851, 0.08221, 0.17218], [0.26677, 0.73323, 0.0]]}, "additives_sites": "One ordered arrangement, the lowest that the learned potential PET-MAD found on relaxing candidates. It also gave the starting volume.", "run_times": ["search of arrangements with the learned potential PET-MAD (24 atoms): 51 s on 16 vCPUs (Intel Xeon).", "r²SCAN relaxation of the cell, 2 runs (24 atoms): 405 to 1,989 s each on 16 vCPUs (AMD EPYC, Intel Xeon).", "r²SCAN bands in the DFT code (24 atoms): 98 s on 16 vCPUs (AMD EPYC)."]}